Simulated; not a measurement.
{"formula": "CsBe2Cl5", "space_group": "C2", "property": "spin–orbit splittings at the band edges", "method": {"name": "r²SCAN with spin–orbit coupling", "program": "dft", "known_error": "In our tests on 11 semiconductors with no atom heavier than tellurium, r²SCAN's split-off energies were typically 5% under the measured ones (in Carrier and Wei, arXiv:cond-mat/0403409), while its gaps are usually too narrow, and its spin splittings have had only one test against measurement (Sakano et al., arXiv:1205.3005)."}, "notes": ["The bands, and so the gap, were made self-consistent with spin–orbit coupling, with no atom moved.", "Coordinates of k are in the reciprocal axes of the conventional cell.", "The remaining notes are on the crystal's structure and ground state.", "The gap of a halide in r²SCAN+rVV10 is typically 25 to 35% too narrow, by our tests."], "structure": {"cell": {"a": 10.476, "b": 5.195, "c": 7.261, "beta": 100.38}, "sites": [["Cs", "2a", 0, 0, 0], ["Be", "4c", 0.1657, 0.6779, 0.5855], ["Cl", "2b", 0, 0.8965, 0.5], ["Cl", "4c", 0.165, 0.4981, 0.8208], ["Cl", "4c", 0.1839, 0.4433, 0.3655]], "relaxed_in": "r²SCAN+rVV10", "starting_structure": "a guess, made by putting other elements into another crystal's structure, and relaxing or resizing it with learned potentials"}, "values": {"r²SCAN_gap_without_the_coupling_eV": 6.61, "r²SCAN_gap_with_the_coupling_eV": 6.59, "valence_top_at": "near k = (0.03, 0, −0.07)", "conduction_bottom_at": "Γ", "valence_spin_splitting_meV": 22, "valence_spin_splitting_coefficient_α_eV_Å": 0.18, "conduction_spin_splitting_meV": 0, "conduction_spin_splitting_coefficient_α_eV_Å": "under 0.05"}, "ground_state": {"method": "r²SCAN+rVV10", "program": "dft", "energy_above_hull_meV_per_atom": 0, "magnetic_order": "none"}, "notes_on_the_results": {"notes": ["Without the coupling, neither edge is a threefold level that lies clear of the other bands, so no split-off energy is given.", "Spins at the valence edge: the band's two branches lie 22 meV apart. The edge lies 0.060 Å⁻¹ from Γ, where time reversal makes them meet, and 4.5 meV higher than the band there. Near Γ they part by 2αk, with a linear coefficient α of 0.18 eV Å roughly along [1 0 −3] and next to nothing across it. The spins keep mostly to one axis, along [0 0 1]. Their component along it makes up 100% of their squared length, with each direction of k weighted by its splitting squared. Rashba's pattern makes up 4% of the spins' squared length, with the same weights.", "Spins at the conduction edge: the band's two branches lie within 1 meV of each other. Near Γ they have no splitting that is linear in k, or one with a coefficient under 0.05 eV Å. The fit gives about 0.008, which is too small to be resolved here."]}, "run_times": {"this_property": ["r²SCAN single point, 2 runs (8 atoms): 8 s (50 k-points) and 25 s (200 k-points) on 4 vCPUs (Intel Xeon).", "r²SCAN single point with band energies, 3 runs (8 atoms, 50 k-points): from 9 s (bands at 15 k-points) to 20 s (bands at 106 k-points) on 4 vCPUs (Intel Xeon), summing to 39 s.", "r²SCAN+SOC single point with band energies (8 atoms, 50 k-points, with a search for the band edges over many further k-points): 22 s on 16 vCPUs (Intel Xeon).", "Together these used 11 vCPU-minutes."]}}